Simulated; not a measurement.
{"material": "amorphous SiO₂/largely crystalline HfO₂ with an oxide layer of 75% V and 25% Zr", "family": "dipole layers between amorphous silica and largely crystalline hafnia", "design": {"dopant": "Zr", "codopant": "V", "share": 75}, "added_cations_1e14_per_cm2": {"V": 5.44, "Zr": 1.81}, "method": "Learned potentials made this structure. NEP89 quenched the two films, and PET-MAD relaxed them, and then, with every mass set to 25 u, melted the middle of the stack at 5000 K, held it at 3200 K for 4.5 ps, cooled it to 1400 K in 9 ps and then to 100 K, and relaxed it. r²SCAN at 500 eV (PAW, Γ point, dipole correction) then relaxed it for up to 12 steps, towards 0.12 eV/Å. Atoms tagged 0 stayed where the potentials put them, and those tagged 2 moved as one body. The undoped stacks' and crystalline oxides' values were calculated beforehand in the DFT code, with the same PAW files. A threshold shift is the vacuum step of a blank, which is the same stack with a layer of HfO₂, less this stack's.", "check_against_measurements": "This method missed its check: for six elements, differences between mean shifts were 0.32 V off, where 0.25 was allowed and predicting no change gives 0.44. That supports a large change's direction, and not its size. The other quantities are unchecked. No measured shift was compared for V. No measured shift was compared for Zr.", "limits": "There is no silicon channel, gate metal or fixed charge, and the layer was put at the interface by hand. The potentials have no explicit long-range electrostatics. PET-MAD's energies favour large dipoles more than r²SCAN's do, so it probably exaggerates differences between layers. The slab's free faces can set its gap. The melt's height is fixed by an assumed volume for each oxide, which the added thickness mostly repeats.", "note": "This is one small glass. Its step scatters from glass to glass by 0.6 to 1.2 V, depending on the layer, so only the mean of many is a prediction. A state's shares are as the DFT code divides it among the atoms, and another division would give other shares.", "zero_of_the_shifts": "The blank only adds HfO₂ to HfO₂, which should shift nothing, yet its vacuum step lies 0.26 ± 0.05 V from that of the stack with no layer, for an unknown cause. So the zero of these shifts is unsure by about that much, and those from the blank were mostly more negative than the measured ones. This layer's mean shift is negative from the blank and positive from the stack with no layer, so the calculation doesn't show which way it moves a threshold.", "threshold_shift_of_all_cells_V": {"mean": -0.141, "standard_error": 0.065, "cells": 125, "mean_from_the_stack_with_no_layer": 0.126}, "r2SCAN": {"vacuum_step_hafnia_less_silica_eV": -2.363, "slab_gap_eV": 1.996, "highest_filled_state_shares": {"O": 0.97, "Si": 0.03, "Hf": 0.0, "Zr": 0.0, "V": 0.0}, "lowest_empty_state_shares": {"O": 0.24, "Si": 0.0, "Hf": 0.03, "Zr": 0.0, "V": 0.72}, "threshold_shift_V": 1.364, "largest_force_left_eV_per_angstrom": 0.102, "dopants": {"V": {"effective_coordination_number": 3.76, "oxygen_bond_angstrom": 1.729, "share_of_its_oxygens_on_Si": 0.12, "share_of_its_oxygens_on_Hf": 0.54}, "Zr": {"effective_coordination_number": 4.9, "oxygen_bond_angstrom": 2.06, "share_of_its_oxygens_on_Si": 0.36, "share_of_its_oxygens_on_Hf": 0.27}}, "Si_O_Si_bridges": 44, "oxygens_on_one_Si": 8, "O_O_bonds": 0}, "structure_from_the_learned_potentials": {"cell_angstrom": [10.5, 10.5, 30.0], "elements": "O O Si Si Si Si O Si O O O Si O O O O O O O O Si Si Si Si O O O O O O O Si O O O O O O Si O Si O O O Si Si Si Si O O Si Si Si O O O Si O O O O O O Si Si Si O O O O O O Hf O O O Hf O Hf O O Hf Hf O Hf O O O O Hf O Hf Hf O O O O O O O O O O O O O O O O Hf O O Hf Hf O Hf O O O O Hf Hf Hf O Hf Hf Hf Hf O O O O O O Hf O O O O Hf Hf O O Hf O O O O O Zr O O O O O O V Zr V O V O O O O O O V V V O", "tags": "010000111110011101010010010000100010011011011011111011111011000100110000112111222221222122211122112221212111111212222112121212211211222112112121111111111111111111111111111", "positions_angstrom": [[1.488, 1.186, 7.034], [3.429, 1.521, 9.784], [5.208, 3.607, 6.378], [2.001, 6.512, 8.599], [0.108, 1.765, 7.728], [2.524, 10.424, 6.808], [9.036, 2.733, 11.028], [9.244, 2.249, 16.741], [3.656, 3.262, 11.743], [3.095, 0.577, 12.131], [8.175, 0.32, 13.513], [10.142, 4.735, 8.028], [2.964, 9.984, 8.326], [10.028, 8.699, 10.133], [4.778, 9.864, 10.446], [2.126, 4.243, 17.465], [0.076, 7.246, 5.234], [9.425, 8.612, 12.691], [6.92, 10.474, 6.246], [5.46, 0.042, 12.966], [5.449, 0.636, 6.58], [6.545, 5.991, 6.519], [4.106, 4.81, 11.723], [3.738, 6.014, 6.243], [5.057, 3.62, 7.994], [6.686, 3.648, 9.85], [7.717, 6.801, 5.763], [5.443, 2.107, 5.901], [2.614, 6.814, 5.41], [1.752, 9.341, 5.876], [2.445, 7.259, 9.953], [5.653, 4.68, 9.057], [9.348, 0.839, 7.219], [1.266, 7.563, 7.602], [7.962, 7.21, 9.992], [9.539, 5.99, 7.207], [3.376, 6.123, 7.828], [3.855, 8.387, 12.179], [8.768, 5.874, 10.506], [9.103, 8.836, 6.349], [4.306, 9.96, 12.022], [0.138, 1.598, 9.31], [10.342, 3.314, 7.248], [4.621, 9.152, 17.267], [7.587, 3.479, 11.198], [9.23, 7.217, 6.163], [2.85, 1.932, 11.25], [8.836, 10.074, 12.278], [4.701, 5.231, 10.254], [9.158, 4.803, 9.326], [10.352, 1.817, 10.889], [4.172, 0.146, 9.205], [2.71, 7.409, 11.563], [7.904, 5.037, 11.583], [10.104, 6.378, 11.276], [1.37, 8.087, 12.13], [10.387, 7.946, 11.567], [7.96, 9.428, 8.443], [1.291, 2.383, 11.406], [7.815, 9.756, 11.025], [6.523, 4.466, 5.952], [3.907, 4.44, 5.815], [3.986, 0.092, 6.06], [8.4, 8.786, 9.849], [1.427, 7.761, 5.986], [8.323, 10.082, 7.017], [5.128, 5.044, 12.992], [2.93, 5.878, 12.044], [5.176, 6.732, 6.052], [1.083, 5.178, 8.639], [6.45, 5.825, 8.17], [5.37, 0.556, 8.2], [7.39, 1.53, 20.588], [3.667, 0.443, 19.129], [7.468, 4.276, 22.944], [9.058, 2.806, 20.835], [5.743, 4.206, 19.573], [9.267, 5.64, 21.024], [7.468, 8.056, 24.322], [0.473, 6.81, 22.741], [3.968, 4.281, 22.953], [5.718, 5.392, 23.227], [3.966, 8.059, 24.328], [0.89, 8.803, 19.914], [5.718, 0.148, 23.235], [0.468, 4.28, 22.953], [9.218, 1.51, 24.715], [5.994, 0.933, 18.316], [2.217, 1.515, 24.722], [3.968, 2.811, 24.346], [5.718, 1.512, 24.713], [0.312, 6.94, 20.527], [7.331, 7.03, 20.493], [0.686, 5.9, 18.852], [2.218, 9.208, 24.759], [2.218, 3.96, 24.766], [2.274, 3.02, 21.04], [0.727, 0.672, 19.09], [9.214, 3.956, 24.764], [0.471, 9.534, 22.943], [3.96, 1.562, 22.76], [3.99, 3.252, 19.189], [2.216, 6.765, 24.706], [8.798, 1.135, 17.94], [7.466, 1.558, 22.758], [9.22, 3.744, 17.358], [3.474, 8.574, 19.683], [5.682, 5.61, 21.086], [3.313, 3.895, 14.721], [4.155, 7.037, 20.688], [0.476, 3.443, 19.41], [3.956, 6.81, 22.742], [9.458, 9.862, 19.227], [0.47, 8.058, 24.327], [5.72, 9.204, 24.754], [2.218, 0.154, 23.24], [7.468, 9.53, 22.936], [5.764, 8.247, 21.074], [5.667, 0.658, 15.678], [3.966, 9.535, 22.943], [2.26, 4.4, 19.502], [0.468, 2.811, 24.347], [3.917, 1.791, 20.691], [9.219, 6.76, 24.695], [0.481, 1.904, 20.733], [9.218, 5.391, 23.227], [2.218, 5.398, 23.231], [5.465, 9.603, 19.332], [7.294, 3.017, 19.12], [5.721, 3.957, 24.765], [0.919, 4.892, 15.445], [2.206, 0.442, 21.128], [5.716, 6.763, 24.693], [0.47, 1.562, 22.76], [7.468, 2.809, 24.343], [2.233, 5.929, 21.005], [7.403, 5.503, 19.172], [9.217, 9.201, 24.753], [9.412, 0.386, 21.062], [1.917, 3.015, 15.95], [9.219, 0.148, 23.236], [5.527, 0.394, 21.058], [7.466, 6.804, 22.739], [9.011, 4.172, 19.315], [10.013, 9.341, 17.354], [7.486, 10.068, 19.731], [5.029, 5.874, 15.944], [7.955, 1.83, 15.784], [9.047, 7.959, 19.974], [6.607, 1.416, 13.866], [5.877, 3.336, 14.91], [2.092, 9.595, 17.568], [10.322, 6.936, 16.593], [5.728, 2.868, 21.039], [5.92, 7.582, 18.775], [4.015, 5.795, 18.981], [1.054, 5.817, 16.823], [4.445, 7.102, 17.39], [4.056, 0.017, 16.163], [7.346, 9.566, 17.026], [4.858, 4.586, 14.67], [6.808, 2.684, 12.357], [0.181, 2.066, 16.023], [10.077, 0.469, 11.718], [2.342, 7.049, 16.768], [0.819, 9.088, 15.093], [3.099, 1.481, 16.39], [0.806, 8.586, 16.574], [2.134, 10.02, 19.239], [7.074, 0.635, 17.022], [3.504, 9.781, 14.894]]}, "structure_after_r2SCAN": {"cell_angstrom": [10.5, 10.5, 30.0], "elements": "O O Si Si Si Si O Si O O O Si O O O O O O O O Si Si Si Si O O O O O O O Si O O O O O O Si O Si O O O Si Si Si Si O O Si Si Si O O O Si O O O O O O Si Si Si O O O O O O Hf O O O Hf O Hf O O Hf Hf O Hf O O O O Hf O Hf Hf O O O O O O O O O O O O O O O O Hf O O Hf Hf O Hf O O O O Hf Hf Hf O Hf Hf Hf Hf O O O O O O Hf O O O O Hf Hf O O Hf O O O O O Zr O O O O O O V Zr V O V O O O O O O V V V O", "tags": "010000111110011101010010010000100010011011011011111011111011000100110000112111222221222122211122112221212111111212222112121212211211222112112121111111111111111111111111111", "positions_angstrom": [[1.488, 1.186, 7.034], [3.426, 1.509, 9.783], [5.208, 3.607, 6.378], [2.001, 6.512, 8.599], [0.108, 1.765, 7.728], [2.524, 10.424, 6.808], [9.019, 2.7, 11.044], [9.036, 1.826, 16.746], [3.624, 3.22, 11.725], [3.08, 0.535, 12.123], [8.173, 0.281, 13.488], [10.142, 4.735, 8.028], [2.964, 9.984, 8.326], [10.026, 8.656, 10.125], [4.768, 9.84, 10.431], [1.775, 3.701, 17.425], [0.076, 7.246, 5.234], [9.407, 8.572, 12.67], [6.92, 10.474, 6.246], [5.439, -0.045, 12.942], [5.449, 0.636, 6.58], [6.545, 5.991, 6.519], [4.067, 4.763, 11.72], [3.738, 6.014, 6.243], [5.057, 3.62, 7.994], [6.681, 3.638, 9.855], [7.717, 6.801, 5.763], [5.443, 2.107, 5.901], [2.614, 6.814, 5.41], [1.752, 9.341, 5.876], [2.435, 7.248, 9.955], [5.653, 4.68, 9.057], [9.348, 0.839, 7.219], [1.266, 7.563, 7.602], [7.962, 7.179, 9.993], [9.539, 5.99, 7.207], [3.376, 6.123, 7.828], [3.848, 8.334, 12.146], [8.761, 5.837, 10.509], [9.103, 8.836, 6.349], [4.28, 9.903, 11.992], [0.128, 1.59, 9.308], [10.342, 3.314, 7.248], [4.315, 8.764, 17.178], [7.569, 3.443, 11.208], [9.23, 7.217, 6.163], [2.826, 1.89, 11.238], [8.831, 10.035, 12.252], [4.712, 5.21, 10.286], [9.157, 4.778, 9.325], [10.332, 1.787, 10.882], [4.172, 0.146, 9.205], [2.688, 7.368, 11.558], [7.898, 5.0, 11.593], [10.1, 6.334, 11.28], [1.356, 8.045, 12.138], [10.378, 7.903, 11.56], [7.96, 9.428, 8.443], [1.271, 2.342, 11.408], [7.81, 9.725, 11.007], [6.523, 4.466, 5.952], [3.907, 4.44, 5.815], [3.986, 0.092, 6.06], [8.398, 8.754, 9.833], [1.427, 7.761, 5.986], [8.323, 10.082, 7.017], [5.0, 4.9, 13.079], [2.898, 5.836, 12.039], [5.176, 6.732, 6.052], [1.083, 5.178, 8.639], [6.45, 5.825, 8.17], [5.37, 0.556, 8.2], [7.068, 1.063, 20.534], [3.322, -0.05, 19.089], [7.121, 3.783, 22.9], [8.725, 2.319, 20.805], [5.414, 3.724, 19.502], [8.922, 5.144, 20.988], [7.122, 7.564, 24.279], [0.127, 6.318, 22.698], [3.622, 3.789, 22.91], [5.372, 4.9, 23.184], [3.62, 7.567, 24.285], [0.569, 8.285, 19.921], [5.372, -0.344, 23.192], [0.122, 3.788, 22.91], [8.872, 1.018, 24.672], [5.688, 0.473, 18.257], [1.871, 1.023, 24.68], [3.622, 2.319, 24.303], [5.372, 1.02, 24.67], [-0.028, 6.442, 20.493], [6.978, 6.551, 20.435], [0.315, 5.389, 18.822], [1.872, 8.716, 24.716], [1.872, 3.468, 24.723], [1.947, 2.529, 21.004], [0.399, 0.146, 19.051], [8.868, 3.464, 24.721], [0.125, 9.042, 22.9], [3.614, 1.07, 22.717], [3.655, 2.768, 19.148], [1.87, 6.273, 24.663], [8.539, 0.7, 17.919], [7.12, 1.066, 22.714], [9.013, 3.332, 17.341], [3.172, 8.047, 19.552], [5.331, 5.122, 21.032], [3.162, 3.498, 14.71], [3.808, 6.55, 20.657], [0.148, 2.932, 19.4], [3.61, 6.318, 22.699], [9.128, 9.354, 19.19], [0.124, 7.566, 24.284], [5.374, 8.711, 24.711], [1.872, -0.339, 23.197], [7.122, 9.038, 22.893], [5.414, 7.764, 21.02], [5.525, 0.337, 15.596], [3.62, 9.043, 22.9], [1.919, 3.904, 19.463], [0.122, 2.318, 24.304], [3.582, 1.305, 20.645], [8.873, 6.268, 24.652], [0.153, 1.389, 20.692], [8.872, 4.899, 23.184], [1.871, 4.906, 23.188], [5.147, 9.147, 19.277], [6.984, 2.549, 19.057], [5.375, 3.465, 24.722], [0.661, 4.364, 15.349], [1.874, -0.06, 21.089], [5.37, 6.271, 24.65], [0.124, 1.07, 22.717], [7.122, 2.316, 24.3], [1.89, 5.439, 20.967], [7.069, 5.026, 19.131], [8.87, 8.709, 24.71], [9.073, -0.106, 21.021], [1.702, 2.54, 15.861], [8.873, -0.345, 23.193], [5.192, -0.091, 21.01], [7.12, 6.312, 22.696], [8.699, 3.707, 19.303], [9.67, 8.775, 17.337], [7.16, 9.601, 19.667], [4.712, 5.516, 15.99], [7.734, 1.488, 15.798], [8.706, 7.472, 19.959], [6.566, 1.314, 13.843], [5.763, 3.103, 14.94], [1.71, 9.002, 17.57], [9.947, 6.365, 16.483], [5.408, 2.384, 20.97], [5.614, 7.141, 18.706], [3.678, 5.327, 18.94], [0.675, 5.255, 16.76], [4.063, 6.721, 17.4], [3.932, -0.363, 16.025], [7.093, 9.168, 16.919], [4.66, 4.287, 14.683], [6.788, 2.634, 12.365], [-0.029, 1.593, 16.048], [10.075, 0.429, 11.7], [1.941, 6.509, 16.762], [0.556, 8.557, 15.087], [2.895, 1.015, 16.339], [0.453, 8.001, 16.542], [1.805, 9.498, 19.19], [6.823, 0.233, 16.983], [3.38, 9.437, 14.733]]}, "run_times": ["melt and quench of 2 cells with the learned potential PET-MAD, 64 runs (171 atoms): 2,370 to 6,006 s each on 4 vCPUs (AMD EPYC, Intel Xeon).", "r²SCAN relaxation, 128 runs (171 atoms): 114 to 1,258 s each on 16 vCPUs (AMD EPYC, Intel Xeon).", "HSE06 single point, 3 runs (171 atoms): 1,173 to 1,382 s each on 16 vCPUs (Intel Xeon)."]}